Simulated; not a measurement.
{"formula": "LiYMo3O8", "space_group": "P3m1", "property": "Bader charges", "method": {"name": "r²SCAN+U (U = 2.7 eV on Mo), with Bader's analysis of the density", "program": "our DFT code", "known_error": "In our tests on over 100 crystals, our DFT code's and VASP's mean charges of an element differed by 0.01 e in the median, and by about 0.3 e at most, in perchlorates, where our DFT code's match a calculation with all the electrons."}, "notes": ["Sites are numbered by element in the order of the structure's list, and are given only where an element's atoms differ by 0.05 e or more.", "A Bader charge is not an oxidation state: in a salt it's usually smaller, and in an alloy it also counts how the atoms share the space.", "Our own script averages the atoms' charges, and gives any maximum of the density on a bond between two like atoms of a non-metal or metalloid to those atoms.", "The remaining notes are on the crystal's structure and ground state.", "In r²SCAN+U, our DFT code puts Mo₂O₃, of which our lists have no measured sample, 0.2 eV per Mo below a mixture of Mo and MoO₂, with the metal at its fitted energy. VASP, whose U acts on other orbitals, puts it 0.1 eV above. So the energy of a reaction in which trivalent Mo changes its valence is unsure by a few tenths of an eV per Mo, which can bear on the energy above the hull.", "The gap in r²SCAN+U may be too narrow, but a U on Mo or W can also open a gap in a crystal that is really a metal.", "r²SCAN+U can choose the wrong magnetic order, or give one to a crystal that really has none."], "caution": "The crystal's structure or ground state is in some doubt; see the notes after the results.", "structure": {"cell": {"a": 6.094, "c": 4.976}, "sites": [["Li", "1a", 0, 0, 0], ["Y", "1b", "1/3", "2/3", 0.0587], ["Mo", "3d", 0.829, 0.171, 0.563], ["O", "1a", 0, 0, 0.3525], ["O", "1c", "2/3", "1/3", 0.7939], ["O", "3d", 0.1529, 0.8471, 0.7958], ["O", "3d", 0.5035, 0.4965, 0.3552]], "relaxed_in": "r²SCAN+U (U = 2.7 eV on Mo)", "starting_structure": "a calculated one from the Materials Project"}, "values": {"mean_charges_e": {"Li": 0.88, "Y": 2.34, "Mo": 2.31, "O": -1.27}, "charges_of_unlike_sites_e": {"O1": -1.31, "O2": -1.19, "O3": -1.32, "O4": -1.23}, "mean_basin_volumes_Å3": {"Li": 2.7, "Y": 13.2, "Mo": 10.7, "O": 14.0}}, "ground_state": {"method": "r²SCAN+U", "program": "our DFT code", "energy_above_hull_meV_per_atom": 83, "magnetic_order": "antiferromagnetic", "kind_of_order_is_decided_in_this_method": false}, "notes_on_the_results": {"notes": ["The remaining notes are on the crystal's structure and ground state.", "Started from a learned potential's guess instead, DFT relaxes the crystal into another form, with space group P3m1 and 11.54 Å³ per atom, which is 3 meV per atom lower.", "In its magnetic order, a distortion strains the crystal by up to 0.9% and shifts atoms by up to 0.06 Å, which is averaged out in the structure that is given.", "A U works against bonds between atoms of Mo or W, and favours moments in their place: in our tests with r²SCAN, it removed the pairs of MoO₂'s measured structure, and took the real La₂Mo₂O₇ from 9 to 67 meV per atom above the hull. Here such atoms have moments and lie near enough to bond, so those moments, the structure and any gap may be false, and the crystal may seem more stable than it is."]}, "run_times": {"this_property": ["Our DFT code, r²SCAN+U single point with Bader charges (26 atoms, 120 k-points, spin-polarised): 1.9 min on 16 vCPUs (AMD EPYC)."]}}